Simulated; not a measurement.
{"formula": "CoHf6Cl15", "space_group": "Im-3m", "property": "refractive index and optical absorption", "method": {"name": "r²SCAN by independent particles, moved to HSE06's gap, without excitons, local fields, phonons or spin–orbit coupling", "program": "dft", "known_error": "In our tests on 54 crystals with direct gaps over 1.2 eV, it missed the refractive index measured below the gap by 3% on average, while Abbe numbers were about a quarter too high, and absorption near the edge was often only half the measured."}, "notes": ["The onsets share the error of HSE06's gap. In our tests on eight compounds of Cr, Fe, Co or Ni without moments, HSE06's gap was always wider than the measured one, by 0.5 to 2.3 eV, about as much as it lay above plain r²SCAN's.", "The remaining notes are on the crystal's structure and ground state.", "The gap of a halide in r²SCAN is typically 25 to 35% too narrow, by our tests.", "With spin–orbit coupling a gap in r²SCAN is usually too narrow, so it needn't be nearer the real one than the gap without."], "caution": "Some of these results are doubtful; see the notes after them.", "values": {"refractive_index_at_long_wavelengths": 2.27, "electronic_permittivity": 5.16, "refractive_index_at_589_nm": 2.79, "abbe_number": null, "onset_of_direct_absorption_at_1_per_μm_eV": 2.09, "onset_above_band_gap_eV": 0.0, "onset_of_direct_absorption_at_10_per_μm_eV": 2.33, "direct_absorption_at_589_nm_per_μm": 2.1, "efficiency_of_an_ideal_solar_cell_0.5_μm_thick_by_direct_absorption_percent": 20.0}, "structure": {"cell": {"a": 10.17}, "sites": [["Co", "2a", 0, 0, 0], ["Hf", "12e", 0.2373, 0, 0], ["Cl", "6b", 0, 0.5, 0.5], ["Cl", "24h", 0, 0.2482, 0.2482]], "relaxed_in": "r²SCAN", "starting_structure": "a guess, made by putting other elements into another crystal's structure, and relaxing or resizing it with learned potentials"}, "ground_state": {"method": "r²SCAN", "program": "dft", "energy_above_hull_meV_per_atom": 0, "magnetic_order": "none"}, "notes_on_the_results": {"notes": ["Every transition is moved up by 0.53 eV, which makes the least direct gap 2.09 eV, as in HSE06. That is also its band gap.", "The transition across r²SCAN's least direct gap, at Γ, is weak: its Kane energy 2|p|²/m is 0.60 eV, as a mean over polarisations. Several states lie at each end, and the Kane energy is summed over those at one end. The first transition at that point whose mean Kane energy is 1 eV or more lies 2.44 eV higher.", "Up to 9 eV, the mean ε₂, smoothed by 0.1 eV, has 5 peaks, of which the lowest in energy and the most prominent are 4.0 at 2.6 eV, 6.7 at 5.2 eV, 6.0 at 6.3 eV and 4.2 at 8.2 eV.", "Light of 589 nm lies above the direct gap, so the index there is the real part of a complex one, which we haven't tested and which can change fast with the wavelength. The index doesn't rise from 656 nm to 486, where it is 2.52 and 2.45, so it has no Abbe number.", "Sunlight (AM1.5G) offers 12.8 mA/cm² above the band gap of 2.09 eV, of which a film 500 nm thick on a mirror, with no reflection at its front, absorbs 12.2. With only the radiative loss of a perfect absorber with that gap, a film's efficiency would be 20.0%.", "Spin–orbit coupling, which is left out, narrows the least direct gap by 0.12 eV, and may move the onsets by as much.", "If this gap lies between the filled and the empty d levels of Co, HSE06 may overstate it, since in pyrite it sets such levels over 1 eV farther apart than GW does (Zhang and Jiang, 2021, Front. Chem. 9, 747972). The onsets would then be too high, and the index too low.", "The remaining notes are on the crystal's structure and ground state.", "The ground state's band edges weren't searched for again with spin–orbit coupling, so its gap with that may be too wide."]}, "run_times": {"this_property": ["HSE06 single point with band energies (22 atoms, 3×3×3 k-mesh, bands at 3 k-points): 53 s on 16 vCPUs (Intel Xeon).", "r²SCAN single point with independent-particle optics (22 atoms, 32 k-points, 271 bands, k·p interpolation between the k-points): 2.3 min on 4 vCPUs (Intel Xeon).", "r²SCAN single point with independent-particle optics (22 atoms, 32 k-points, 1 k-point for the optics, 73 empty bands): 41 s on 4 vCPUs (Intel Xeon).", "Together these used 26 vCPU-minutes."]}}